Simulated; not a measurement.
{"material": "amorphous Al₇₉Ti₂₁ oxide", "family": "silicate glasses and oxynitrides", "design": {"base": "Al", "second": "Ti", "second_percent": 21, "third": null, "third_percent": 0, "fourth": null, "fourth_percent": 0, "nitrogen": 0}, "nominal_atomic_percent": {"Al": 30.33, "O": 61.61, "Ti": 8.06}, "method": "One cell of this glass, which learned potentials quenched from the melt and DFT then relaxed. One cell's values scatter about the glass's. Springs kept the hot anions from pairing. So fast a quench leaves more disorder than a real glass has, and the composition may really crystallise or unmix. VASP then calculated the cells in r²SCAN+rVV10 at one k-point, without spin. A cell counts as relaxed if no force is over 0.15 eV/Å. A learned potential proposes how the ions follow a strain or a field, and directions in which it slides are pinned. That can leave one cell's modulus a fifth too high. The moduli are Voigt's averages, an upper bound. Neighbours are counted within 1.32 times the cation's usual distance to its three nearest anions, and their means are over the cations. The mean bond length averages each kind of bond's median. The formation energy is from the elements' crystals and molecules, whose runs had their own cutoff and k-meshes, with no correction. The electrons' responses are plain r²SCAN's. The spectrum is of independent electrons on a finer mesh, with the empty bands raised by HSE06's shift. Tauc's line is fitted where α is 30,000 to 200,000 per cm, and no gap is given where it ends well below the cells' lowest transitions. The index is at 633 nm, from ε∞ in a finite field, with that spectrum's dispersion.", "check_against_measurements": {"summary": "Against measurements on dense films and bulk glasses of oxides and oxynitrides, this method's mean error, and its root-mean-square error in a change, were: density 1% low and 5% (45 cases); Young's modulus 18% low and 21% (29 cases); index 1% high and 3% (34 cases); dielectric constant κ 3% low and 37% (76 cases); Tauc gap 13% low and 23% (31 cases, and 1 with no value). Over amorphous materials of all sorts, they were 1% high and 2% for 50 bond lengths, and 1% high and 13% for 53 coordination numbers. No formation energy or thermal conductivity was compared.", "properties": {"density": {"bar": "met", "least_change_taken_as_resolved": "12%"}, "Young's modulus": {"bar": "missed, with an error in a change of 21% (23% among films), against a bar of 11% and 64% for predicting no change", "least_change_taken_as_resolved": "26%"}, "refractive index": {"bar": "missed, with an error in a change of 4.1% among films, against a bar of 3.5% and 19% for predicting no change", "least_change_taken_as_resolved": "7%"}, "dielectric constant κ": {"bar": "missed, with an error in a change of 37% (45% among films), against a bar of 15% and 90% for predicting no change", "least_change_taken_as_resolved": "45%"}, "Tauc gap": {"bar": "missed, with an error in a change of 23%, against a bar of 9% and 39% for predicting no change", "least_change_taken_as_resolved": "26%"}, "mean bond length": {"bar": "missed, with an error in a change of 2.7% among films, against a bar of 2% and 22% for predicting no change", "least_change_taken_as_resolved": "4%"}, "mean coordination number": {"bar": "missed, with an error in a change of 13% (15% among films), against a bar of 10% and 69% for predicting no change", "least_change_taken_as_resolved": "17%"}}}, "atoms_in_the_cell": {"Al": 30, "O": 61, "Ti": 8}, "density_g_per_cm3": 3.45, "youngs_modulus_gpa": 156.889, "mean_coordination": 4.921, "mean_bond_length_angstrom": 1.85, "formation_energy_ev_per_atom": -3.24, "bulk_modulus_gpa": 123.916, "shear_modulus_gpa": 60.858, "failures": [], "structure_from_the_learned_potential": {"cubic_cell_side_angstrom": 10.159, "positions_angstrom": {"Al": [[5.703, 8.067, 9.862], [4.415, 7.393, 3.984], [3.593, 7.101, 1.127], [0.283, 9.35, 4.595], [3.43, 9.664, 4.981], [4.005, 1.458, 6.828], [10.155, 3.164, 2.874], [9.509, 5.554, 1.268], [8.035, 1.209, 3.212], [7.207, 4.275, 2.99], [1.544, 8.982, 9.919], [2.448, 0.408, 2.383], [5.302, 2.811, 8.927], [1.673, 3.848, 0.386], [0.598, 1.35, 10.107], [1.597, 3.544, 7.843], [3.611, 8.744, 7.915], [6.539, 2.152, 5.888], [1.318, 6.363, 9.091], [7.162, 5.269, 9.694], [8.709, 8.097, 9.649], [9.638, 5.992, 4.442], [9.333, 4.884, 7.024], [8.427, 2.76, 8.665], [10.117, 9.322, 7.465], [7.17, 6.463, 5.318], [5.598, 9.516, 2.328], [4.301, 0.58, 10.12], [2.182, 5.36, 3.223], [7.435, 0.79, 0.282]], "O": [[2.771, 4.593, 1.584], [6.917, 8.189, 5.639], [4.454, 6.718, 9.768], [4.739, 9.121, 3.88], [0.821, 8.245, 6.217], [6.293, 3.491, 4.627], [1.993, 7.352, 0.431], [10.041, 0.326, 6.013], [3.602, 5.397, 6.549], [6.767, 0.861, 2.049], [2.659, 7.222, 8.003], [9.389, 4.009, 5.41], [3.205, 6.769, 2.834], [9.41, 0.061, 3.213], [0.888, 5.356, 7.494], [0.272, 4.99, 2.767], [0.697, 2.698, 1.371], [5.954, 9.886, 10.021], [4.261, 1.423, 8.556], [7.119, 8.595, 2.862], [5.85, 0.563, 6.48], [3.278, 9.361, 9.511], [3.859, 1.318, 4.983], [3.316, 7.778, 5.359], [1.332, 0.063, 1.062], [8.432, 2.91, 2.831], [0.725, 2.389, 4.29], [0.505, 5.135, 0.005], [8.844, 6.325, 6.083], [5.515, 6.151, 4.412], [5.582, 4.573, 9.125], [7.196, 7.08, 9.582], [7.965, 5.698, 3.791], [10.052, 2.972, 7.595], [5.607, 4.213, 2.244], [9.289, 7.252, 1.104], [3.22, 9.939, 6.733], [5.331, 8.309, 7.989], [0.779, 0.026, 8.789], [2.867, 2.073, 2.795], [1.698, 2.559, 9.343], [9.796, 7.787, 3.838], [0.187, 7.804, 8.906], [6.847, 2.236, 9.46], [5.112, 7.983, 1.45], [1.309, 5.869, 4.746], [7.856, 1.407, 4.904], [8.464, 9.465, 0.596], [4.034, 0.117, 1.682], [7.864, 2.321, 7.052], [8.334, 4.59, 8.535], [4.434, 2.457, 0.486], [8.353, 9.113, 7.992], [2.49, 2.684, 6.58], [6.291, 5.506, 6.652], [5.164, 2.997, 6.883], [3.301, 4.182, 4.111], [1.948, 9.787, 3.927], [9.041, 1.652, 9.914], [7.897, 4.864, 1.121], [2.75, 4.717, 9.007]], "Ti": [[4.176, 5.603, 8.326], [4.127, 3.327, 2.03], [9.385, 2.193, 5.893], [2.546, 2.583, 4.655], [5.147, 4.666, 5.608], [8.757, 8.585, 2.382], [1.983, 6.807, 6.184], [6.706, 9.192, 7.019]]}}, "structure_relaxed_by_dft": {"cubic_cell_side_angstrom": 10.143, "positions_angstrom": {"Al": [[5.692, 8.053, 9.844], [4.411, 7.388, 3.971], [3.583, 7.086, 1.126], [0.287, 9.327, 4.591], [3.434, 9.649, 4.98], [3.987, 1.461, 6.821], [10.139, 3.152, 2.87], [9.505, 5.542, 1.263], [8.02, 1.207, 3.209], [7.202, 4.282, 2.951], [1.538, 8.962, 9.905], [2.441, 0.407, 2.38], [5.285, 2.81, 8.908], [1.687, 3.832, 0.381], [0.595, 1.343, 10.095], [1.593, 3.533, 7.829], [3.603, 8.731, 7.901], [6.521, 2.149, 5.879], [1.311, 6.35, 9.076], [7.147, 5.262, 9.684], [8.695, 8.088, 9.637], [9.628, 5.974, 4.436], [9.313, 4.881, 7.015], [8.409, 2.758, 8.658], [10.099, 9.298, 7.454], [7.165, 6.462, 5.311], [5.596, 9.499, 2.328], [4.294, 0.577, 10.108], [2.179, 5.354, 3.215], [7.423, 0.792, 0.28]], "O": [[2.768, 4.594, 1.583], [6.916, 8.189, 5.634], [4.445, 6.699, 9.753], [4.742, 9.114, 3.88], [0.82, 8.227, 6.203], [6.259, 3.47, 4.607], [1.987, 7.33, 0.422], [10.016, 0.317, 6.002], [3.601, 5.396, 6.542], [6.748, 0.858, 2.052], [2.65, 7.21, 7.991], [9.376, 4.013, 5.397], [3.195, 6.767, 2.834], [9.396, 0.063, 3.214], [0.894, 5.346, 7.475], [0.274, 4.979, 2.761], [0.705, 2.685, 1.372], [5.948, 9.87, 9.992], [4.251, 1.417, 8.546], [7.115, 8.566, 2.858], [5.826, 0.565, 6.47], [3.275, 9.338, 9.502], [3.865, 1.325, 4.974], [3.322, 7.766, 5.356], [1.322, 0.055, 1.067], [8.416, 2.907, 2.825], [0.716, 2.38, 4.29], [0.508, 5.116, 0.002], [8.835, 6.324, 6.075], [5.51, 6.152, 4.411], [5.575, 4.568, 9.116], [7.185, 7.067, 9.565], [7.953, 5.681, 3.792], [10.026, 2.973, 7.577], [5.6, 4.233, 2.222], [9.285, 7.238, 1.099], [3.209, 9.926, 6.724], [5.319, 8.29, 7.964], [0.776, 0.021, 8.776], [2.85, 2.077, 2.791], [1.688, 2.545, 9.319], [9.791, 7.77, 3.828], [0.178, 7.784, 8.881], [6.829, 2.238, 9.451], [5.102, 7.97, 1.447], [1.313, 5.853, 4.741], [7.845, 1.41, 4.903], [8.45, 9.454, 0.599], [4.031, 0.123, 1.686], [7.843, 2.326, 7.044], [8.321, 4.59, 8.528], [4.405, 2.459, 0.488], [8.336, 9.108, 7.986], [2.491, 2.68, 6.567], [6.301, 5.485, 6.628], [5.154, 3.001, 6.889], [3.302, 4.18, 4.104], [1.952, 9.775, 3.929], [9.026, 1.65, 9.899], [7.888, 4.859, 1.124], [2.747, 4.695, 8.993]], "Ti": [[4.171, 5.588, 8.311], [4.126, 3.329, 2.035], [9.372, 2.193, 5.885], [2.544, 2.576, 4.639], [5.139, 4.66, 5.584], [8.754, 8.573, 2.373], [1.988, 6.788, 6.177], [6.694, 9.192, 7.014]]}}, "run_times": ["melt and quench on the learned potential PET-MAD-S 1.6 (with VASP's single points, to correct its pressure), 6 runs (99 atoms): 5,921 to 7,774 s each on 4 vCPUs (AMD EPYC, Intel Xeon).", "r²SCAN+rVV10 relaxation in VASP, 6 runs (99 atoms): 251 to 906 s each on 16 vCPUs (AMD EPYC, Intel Xeon).", "r²SCAN response to a field in VASP, 4 runs (99 atoms): 736 to 1,298 s each on 16 vCPUs (AMD EPYC).", "r²SCAN+rVV10 force constants in VASP, 4 runs (99 atoms): 446 to 760 s each on 16 vCPUs (AMD EPYC).", "r²SCAN+rVV10 elastic constants in VASP, 6 runs (99 atoms): 603 to 1,021 s each on 16 vCPUs (AMD EPYC, Intel Xeon).", "HSE06 levels in VASP, 4 runs (99 atoms): 132 to 242 s each on 16 vCPUs (AMD EPYC).", "r²SCAN optical spectrum in VASP, 4 runs (99 atoms): 271 to 696 s each on 16 vCPUs (AMD EPYC, Intel Xeon)."]}